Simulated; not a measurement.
{"formula": "BiAmO2Cl2", "space_group": "P4mm", "property": "effective masses", "method": {"name": "r²SCAN without spin–orbit coupling or phonons, as the bare bands' conductivity masses, averaged over each edge's carriers at 300 K", "program": "The DFT code and BoltzTraP2 26.3.1"}, "notes": ["A carrier's mass is the harmonic mean over directions.", "The distance to the next band is the least at one k-point, among the states within 0.1 eV of the edge.", "A density-of-states mass is that of one band with both spins which would hold as many carriers.", "The moments are held in their order, which a real crystal may have lost at 300 K. Another order, even of nearly the same energy, can halve or double a heavy mass.", "Values are capped at 50 mₑ. A heavier mass is only rough, and the interpolation's noise can make it far too light.", "In reality an actinide's 5f bands are much changed by spin–orbit coupling and by correlation, which are left out, so the figures for any edge that is made of them are only a rough guide.", "Coordinates of k are in the reciprocal axes of the conventional cell.", "The remaining notes are on the crystal's structure and ground state.", "Nearly all the compounds of Am from which the hull is built are copies of like elements' compounds, so a missing competing phase is likelier than usual.", "A partly filled 5f shell has several states in r²SCAN, and a calculation can end in one that is up to 0.1 eV per atom above the lowest, with another gap and another ranking of the magnetic orders. In our tests against measurement, r²SCAN bound trivalent americium too weakly, by about 0.8 eV for each Am atom, and tetravalent by 0.4. So it can make americium divalent where it really isn't.", "The ground state's moments on americium are the spins alone, without the orbital moments that spin–orbit coupling brings. In trivalent americium, the usual kind, the orbital moment cancels the spin, so americium may really have no moment.", "r²SCAN puts the filled 5f levels of americium too high and the empty ones too low, so the real gap may be much wider than r²SCAN's, as it was by 1.5 to 2 eV in our tests of three dioxides.", "With spin–orbit coupling a gap in r²SCAN is usually too narrow, so it needn't be nearer the real one than the gap without.", "r²SCAN can choose the wrong magnetic order, or give one to a crystal that really has none."], "caution": "Some of these results are doubtful; see the notes after them.", "values": {"electron_mass_mₑ": 2.2, "electron_masses_by_direction_mₑ": {"in the ab plane": 1.5, "along c": "over 50"}, "electron_density_of_states_mass_mₑ": 2.6, "effective_density_of_conduction_states_at_300_K_per_cm3": 1e+20, "conduction_bottom_at": "Γ", "distance_to_the_next_conduction_band_of_its_spin_eV": 1.63, "distance_to_the_conduction_bottom_of_the_other_spin_eV": 1.66, "hole_mass_mₑ": 9.2, "hole_masses_by_direction_mₑ": {"in the ab plane": 6.9, "along c": 26}, "hole_density_of_states_mass_mₑ": 16, "effective_density_of_valence_states_at_300_K_per_cm3": 1.6e+21, "valence_top_at": "near k = (0.29, 0, 0.5)", "distance_to_the_next_valence_band_of_its_spin_eV": 0.0, "distance_to_the_valence_top_of_the_other_spin_eV": 1.35}, "structure": {"cell": {"a": 3.937, "c": 7.157}, "sites": [["Bi", "1a", 0, 0, 0], ["Am", "1b", 0.5, 0.5, 0.3479], ["O", "2c", 0.5, 0, 0.1644], ["Cl", "1a", 0, 0, 0.5098], ["Cl", "1b", 0.5, 0.5, 0.7858]], "relaxed_in": "r²SCAN", "starting_structure": "a guess, made by putting other elements into another crystal's structure, with its cell estimated from like compounds, by learned potentials and a fit to DFT's volumes"}, "ground_state": {"method": "r²SCAN", "program": "dft", "energy_above_hull_meV_per_atom": 0, "magnetic_order": "ferromagnetic", "kind_of_order_is_decided_in_this_method": false}, "notes_on_the_results": {"notes": ["Spin–orbit coupling, which is left out, takes much of r²SCAN's gap, so the real masses may be far from these, and even several times lighter.", "Electrons, whose edge lies at Γ: 1.49 mₑ in the ab plane and over 100000 along c, with a harmonic mean of 2.23. Their density-of-states mass, that of one band with both spins which would hold as many carriers as all their valleys do, is 2.58 mₑ. At the edge's own wavevector, the next band of its spin lies 2.45 eV higher. Among the states within 0.1 eV of the edge, that vertical distance falls to about 1.63 eV. The other spin's edge lies about 1.66 eV higher.", "HSE06 puts the valence top at R, so the holes' masses may differ from these.", "The gap of these bands, 0.21 eV, is well under HSE06's, 2.49, so their edges may be other states than the real ones, or have other shapes.", "The remaining notes are on the crystal's structure and ground state.", "The magnetic order is undecided, since the lowest states are too close to rank with confidence."], "on_the_method": {"known_error": "We have no test on magnets or on bands as narrow as its holes', whose masses depend strongly on the functional, and whose real carriers often hop as small polarons."}}, "run_times": {"this_property": ["r²SCAN single point with band energies, 3 runs (6 atoms, 512 k-points, spin-polarised): from 46 s (bands at 88 k-points) to 81 s (bands at 2 k-points) on 4 vCPUs (Intel Xeon), summing to 3.4 min.", "r²SCAN single point with band energies, 3 runs (6 atoms, 512 k-points, spin-polarised): from 42 s (bands at 263 k-points) to 60 s (bands at 320 k-points) on 16 vCPUs (Intel Xeon), summing to 2.4 min.", "BoltzTraP2, band interpolation and Boltzmann transport (6 atoms, 4 bands, 371 irreducible k-points): 9 s on 4 vCPUs (AMD EPYC).", "Together these used 53 vCPU-minutes."]}}